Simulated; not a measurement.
{"step": "Ru(EtCp)2* → Ru(cyclo[C(CHCH3)CHCHCHCH])(EtCp)* + H*", "covered_by": "H*, 8 in the cell, or 5.0 a nm²", "abbreviations": {"EtCp": "ethylcyclopentadienyl, C7H9"}, "face": "Ru(0001)", "about": "Part of a network of reactions for the thermal atomic layer deposition of Ru on itself. The slab was cut from the crystal at rev-vdW-DF2's lattice (a = 2.711, c = 4.276 Å), and is 6.4 Å thick, with its lowest 50% of atoms held. In rev-vdW-DF2's tests of this slab with Cl, CO and an adatom, a finer k-mesh than the energies' moved an energy of adsorption by up to 0.01 eV (0.5%), a wider cell (where the site was the same) by 0.01 eV (0.6%), and more held layers by 0.07 eV (3.3%), where the percentages are of those energies' mean size.", "method": "Plane-wave PAW DFT in our DFT code. rev-vdW-DF2 made the structures and vibrations, from starts that learned potentials proposed, and r²SCAN+rVV10, optB88-vdW and RPBE are single points on those structures. optB88-vdW is close kin to rev-vdW-DF2, so their agreement shows little. RPBE has no dispersion, so it binds large fragments too weakly, to the slab and to each other. A star marks what is adsorbed. Energies are electronic, with no zero-point energy unless they say so. PET-MAD ran with D3 dispersion. The slab is Ru100, with its lowest 50 atoms held, in a cell of 1.59 nm² by 27.5 Å, with a dipole correction. Its k-mesh is 2×2 shifted for structures and 3×3 shifted for energies, which are extrapolated from a Gaussian smearing of 0.2 eV. Each energy had a search for lower electronic states. rev-vdW-DF2's also tested for a magnet, and the other methods have spin only where it found one. In a bond or a structure the slab's atoms are marked (s) and the layer's (l), and z is from the slab's highest atom under the layer alone. Atoms count as bonded within 1.22 times the sum of their covalent radii plus 0.1 Å, and hollows of different stacking aren't told apart. Wavenumbers are with the slab held still, so by the reduced mass the stretch of a bond to one of its atoms is too low, by up to about half where that atom is much the lighter. The layer is held still too, so the stretch of a heavy atom's bond to one of its light atoms can be several times too low. The layer's copies are spectators, and whatever the equation names is added to them. Every structure has that same count, which stay whole on the slab but are arranged anew, and its energy is taken against the layer alone, as its own search arranged it, which needn't be the lowest way. What is added can squeeze the spectators into the rest of a small cell, which can cost more than on a wide face at this coverage. Only a metal atom that is added, bare or in a complex, may bond to spectators, and not if one of its ligands is their like. Any other bond to one counts as another species, and so as another step. Whether such a layer would form, or last at a process's temperature, isn't tested here. Each reactant and product is at its lowest found, in a cell of its own with the whole layer. But Ru(EtCp)2* was sought by landing the free molecule, so a lower form may lie behind a barrier. A path may pass through such a form, and the values still count from the given one.", "the_layer_alone_in_rev-vdW-DF2": {"copies_by_their_bonds": {"H to 3 Ru": 8}}, "search": "The learned potential PET-MAD began 18 scans and 40 guesses with the bonds half made, tried tops in 64 further arrangements of the spectators, and refined the lowest. DFT tried 3 of its lowest paths, and a lower one may exist. Moves between sites, of the spectators too, are taken to be faster than the step.", "known_errors": ["Against 15 barriers of small molecules on Ru, Rh, Ir and NiAl, derived from measurements (three are those of functionals that match molecular beams, one of them RPBE), the mean absolute error was 0.41 eV (46% of the mean size) in rev-vdW-DF2, 0.50 (55%) in r²SCAN+rVV10, 0.35 (39%) in optB88-vdW and 0.16 (18%) in RPBE. On average rev-vdW-DF2 put the 7 from the gas 0.56 eV (77%) too low, the 5 splittings on the surface 0.29 eV (31%) too low and the 3 recombinations 0.28 eV (22%) too high. In rev-vdW-DF2, 29 differences between them of over 0.2 eV (0.87 on average) were 58% off, and 86% had the right sign. So rev-vdW-DF2 missed our pass mark (0.2 eV and 25%, with differences under 50% off and 85% right in sign). RPBE met it. Trends between faces are barely tested. No measured case had a halogen, a precursor or a large ligand, or was on Mo or a silicide.", "In all 26 whole reactions that were checked against tabulated enthalpies (of metal halides, carbonyls and RuO₄), all four methods put the way from the gaseous precursor to the film too far uphill, by a mean 1.6 to 1.9 eV a molecule (47% to 57% of the mean size). Their spread doesn't show this error, and how it's shared among the steps is unknown.", "That check is of clean faces. Among spectators only two values were checked, water's binding among O on Ru and CO's barrier to burning among O on Rh (with 0.44 of a layer, against the measured 0.5), and the mean absolute error was 0.18 eV (20% of the mean size) in rev-vdW-DF2, 0.33 (37%) in r²SCAN+rVV10, 0.18 (21%) in optB88-vdW and 0.27 (30%) in RPBE. These are too few for a pass.", "A lower arrangement may exist. A fragment that is no step's reactant has seldom had such a start.", "Of 161 random states and tops on covered faces, a search twice as long from another seed found one lower by over 0.1 eV for 29 (18%), by 1.12 eV at most, and only a higher one for 25. It found one for 1 of the 2 that had none.", "In 14 random cases with no spin in the narrower cells, VASP's r²SCAN+rVV10 gave the saddles' heights over their two ends within 0.008 eV of this program's on average (1.0% of their mean size), and 0.04 eV at worst."], "outcome": "The top is a saddle that was converged on DFT's forces, with a negative curvature along its mode. DFT relaxations from its two sides gave the structures before and after it. Those could stop at 0.05 eV/Å, so either may be a shelf and no true minimum.", "top_above_the_reactants_eV": {"covered": {"rev-vdW-DF2": 0.48, "r²SCAN+rVV10": 0.46, "optB88-vdW": 0.61, "RPBE": 0.81, "range": "0.35 eV, 59% of their mean size (0.15 eV without RPBE)"}, "clean": {"rev-vdW-DF2": 0.39, "r²SCAN+rVV10": 0.37, "optB88-vdW": 0.52, "RPBE": 0.7}}, "top_above_the_free_molecule_eV": {"covered": {"rev-vdW-DF2": -0.95, "r²SCAN+rVV10": -1.34, "optB88-vdW": -0.84, "RPBE": 1.41, "range": "2.75 eV, 242% of their mean size (0.50 eV without RPBE)", "signs": "differ, but only by RPBE's"}, "clean": {"rev-vdW-DF2": -1.06, "r²SCAN+rVV10": -1.46, "optB88-vdW": -0.93, "RPBE": 1.27}}, "rise_of_the_top_from_the_clean_face_eV": {"rev-vdW-DF2": 0.11, "r²SCAN+rVV10": 0.12, "optB88-vdW": 0.09, "RPBE": 0.14, "range": "0.05 eV, 43% of their mean size (0.03 eV without RPBE)", "signs": "agree"}, "rates": {"about": "By transition-state theory, at kT/h over the highest in free energy of the top and the two sides, with no tunnelling, diffusion or count of equivalent paths. Where two fragments meet, a constant is per site, and is to be multiplied by both coverages. The adsorbate's atoms vibrate harmonically on a rigid slab, with imaginary modes and those under 50 cm⁻¹ raised to that, which understates the entropy of what is loosely bound. They leave out the layer's own vibrations and the entropy of its arrangements. The products apart have no energy here, so no rise to them is counted.", "°C": [200, 300, 400], "forward": {"rev-vdW-DF2_zero_point_change_to_the_top_eV": -0.15, "rev-vdW-DF2_prefactor_over_the_top_at_300_°C_per_s": "3.7e+12", "log10_rate_constant_per_s": {"rev-vdW-DF2": [8.9, 9.6, 10.2], "r²SCAN+rVV10": [9.2, 9.8, 10.3], "optB88-vdW": [7.6, 8.5, 9.2], "RPBE": [5.4, 6.7, 7.7], "range": [3.8, 3.1, 2.6], "range_without_RPBE": [1.6, 1.3, 1.1]}}, "from_the_gas": {"about": "Of an ideal gas that is trapped at every collision, and then either leaves or takes this step, on 15 sites a nm². It assumes a free way to where the path begins, which may be a ready hole in the layer, so the real chance may be orders of magnitude lower.", "collisions_per_site_and_s_at_10_Pa": [4800.0, 4300.0, 4000.0], "log10_chance_per_collision_if_the_way_in_is_free": {"rev-vdW-DF2": [0.0, 0.0, 0.0], "r²SCAN+rVV10": [0.0, 0.0, 0.0], "optB88-vdW": [0.0, 0.0, 0.0], "RPBE": [-18.7, -16.3, -14.5], "range": [18.7, 16.3, 14.5], "range_without_RPBE": [0.0, 0.0, 0.0]}}}, "in_rev-vdW-DF2": {"apart": {"Ru(EtCp)2*": "C to 1 Ru (×3); H to 1 Ru", "H*": "H to 3 Ru"}, "along_the_path": {"before": {"eV_against_the_top_on_the_structures_mesh": -0.3, "parting_C22–H24_Å": 1.14, "bonded": "C to 1 Ru (×3)"}, "top": {"eV_against_the_top_on_the_structures_mesh": 0.0, "parting_C22–H24_Å": 1.45, "bonded": "C to 1 Ru (×4); H to 1 Ru"}, "after": {"eV_against_the_top_on_the_structures_mesh": -0.64, "parting_C22–H24_Å": 2.37, "bonded": "C to 1 Ru (×5); H to 3 Ru"}}, "at_the_top": {"bonds_to_the_slab_Å": {"C22–Ru(s)": [2.37], "H24–Ru(s)": [1.69], "C26–Ru(s)": [2.34], "C30–Ru(s)": [2.51], "C32–Ru(s)": [2.31]}, "own_bonds_Å": {"C2–C6": 1.53, "Ru1–C9": 2.17, "C6–C9": 1.5, "Ru1–C10": 2.17, "C9–C10": 1.44, "Ru1–C12": 2.18, "C10–C12": 1.43, "Ru1–C14": 2.18, "C12–C14": 1.44, "Ru1–C16": 2.16, "C9–C16": 1.44, "C14–C16": 1.43, "C18–C22": 1.52, "Ru1–C25": 2.27, "C22–C25": 1.48, "Ru1–C26": 2.25, "C25–C26": 1.47, "Ru1–C28": 2.2, "C26–C28": 1.47, "Ru1–C30": 2.19, "C28–C30": 1.46, "Ru1–C32": 2.21, "C25–C32": 1.47, "C30–C32": 1.47}, "bader_charge_e": -0.04, "bader_charges_e": {"Ru1": 0.63, "C2": 0.03, "C6": 0.07, "C9": -0.08, "C10": -0.1, "C12": -0.1, "C14": -0.1, "C16": -0.1, "C18": 0.03, "C22": -0.07, "C25": -0.11, "C26": -0.21, "C28": -0.18, "C30": -0.18, "C32": -0.22}, "work_function_eV": {"the_layer_alone": 5.3, "with_it": 3.84}, "wavenumbers_cm-1": "857i 33 36 42 58 71 79 89 107 126 139 168 183 215 222 253 265 309 347 358 377 392 415 424 442 452 479 501 568 572 587 610 620 716 727 758 765 770 805 810 812 821 848 851 874 888 938 949 959 965 1000 1008 1017 1030 1030 1039 1042 1058 1112 1140 1184 1190 1214 1236 1249 1274 1283 1300 1320 1347 1351 1360 1366 1371 1381 1418 1421 1425 1442 1451 1458 1811 2897 2910 2943 2950 2954 2961 2997 3011 3021 3092 3118 3120 3124 3130 3132 3138 3148", "to_the_nearest_spectators_Å": ["H31–H(l) 2.46", "H29–H(l) 2.49", "H33–H(l) 2.93"], "structure_Å": "Ru1 0.00 0.00 4.11; C2 -3.16 1.94 5.01; H3 -3.02 1.55 3.99; H4 -3.76 2.85 4.93; H5 -3.74 1.20 5.57; C6 -1.82 2.24 5.68; H7 -1.30 3.05 5.15; H8 -2.00 2.62 6.70; C9 -0.89 1.06 5.79; C10 -1.25 -0.33 5.85; H11 -2.26 -0.73 5.79; C12 -0.05 -1.11 5.99; H13 -0.01 -2.20 6.07; C14 1.06 -0.21 6.00; H15 2.11 -0.48 6.08; C16 0.55 1.12 5.88; H17 1.14 2.04 5.85; C18 1.25 -3.40 3.09; H19 1.20 -4.49 3.08; H20 2.20 -3.12 2.58; H21 1.31 -3.05 4.13; C22 0.04 -2.79 2.39; H23 -0.89 -3.07 2.90; H24 -0.28 -3.82 1.43; C25 0.07 -1.32 2.26; C26 1.25 -0.44 2.30; H27 2.26 -0.76 2.54; C28 0.80 0.96 2.30; H29 1.44 1.82 2.47; C30 -0.66 0.96 2.26; H31 -1.30 1.83 2.41; C32 -1.11 -0.44 2.25; H33 -2.13 -0.77 2.46; Ru(s) 0.05 -2.93 0.03; Ru(s) 1.44 -0.57 -0.03; Ru(s) 0.06 1.77 0.00; Ru(s) -1.32 -0.57 -0.04; H(l) -2.62 3.39 1.05; H(l) 2.77 3.38 1.05; H(l) -4.03 0.96 1.05"}}, "notes": ["In RPBE the reactant lies above the free molecule at this structure, so barriers and rates from that state mean little there."], "doubts": ["The barrier to getting through the layer from the gas has no estimate here, and may be what limits this step."], "run_times": ["a search for a fragment's layers with the learned potential PET-MAD (138 atoms): 2,236 s on 16 vCPUs (AMD EPYC).", "anneals by molecular dynamics, and relaxations with a learned potential, and not DFT (108 atoms): 97 s on one shared H100.", "relaxations with a learned potential, and not DFT (108 atoms): 1 s on one shared H100.", "rev-vdW-DF2 relaxation of a slab in our DFT code, 5 runs (108 atoms): 61 to 103 s each on 16 vCPUs (AMD EPYC).", "rev-vdW-DF2 single point on a slab in our DFT code, with a search for lower electronic states, 4 runs (108 to 141 atoms): 52 to 972 s each on 16 vCPUs (AMD EPYC).", "a search for a fragment's poses with the learned potential PET-MAD (133 atoms): 593 s on 16 vCPUs (AMD EPYC).", "a search for a step's saddles with the learned potential PET-MAD, 2 runs (133 to 141 atoms): 1,042 to 2,013 s each on 16 vCPUs (AMD EPYC).", "a search for a fragment's poses among spectators with the learned potential PET-MAD (141 atoms): 375 s on 16 vCPUs (AMD EPYC).", "rev-vdW-DF2 search for a saddle and its ends in our DFT code, with the learned potential PET-MAD choosing the steps (141 atoms): 1,534 s on 16 vCPUs (AMD EPYC).", "r²SCAN+rVV10 single point on a slab in our DFT code, with a search for lower electronic states, 2 runs (108 to 141 atoms): 416 to 616 s each on 16 vCPUs (AMD EPYC).", "optB88-vdW single point on a slab in our DFT code, with a search for lower electronic states, 2 runs (108 to 141 atoms): 87 to 157 s each on 16 vCPUs (AMD EPYC).", "RPBE single point on a slab in our DFT code, with a search for lower electronic states, 2 runs (108 to 141 atoms): 66 to 120 s each on 16 vCPUs (AMD EPYC).", "rev-vdW-DF2 force constants of an adsorbate by finite differences in our DFT code, 6 runs (141 atoms): 1,120 to 1,870 s each on 16 vCPUs (AMD EPYC)."]}